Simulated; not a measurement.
{"formula": "BaRhIn", "space_group": "C2/m", "property": "optical response and colour of a metal", "method": {"name": "r²SCAN", "program": "dft", "known_error": "In our tests on 21 metals, its reflectance near 633 nm missed the measured one by 4 percentage points in the median, but by 19 to 28 in copper, TiN and AuAl₂, and in an earlier test by 38 in VN."}, "notes": ["The spectrum is that of independent particles, without local fields or spin–orbit coupling. The free electrons' damping isn't calculated, but taken as 0.1 eV. The transitions between bands are smeared by 0.1 eV, and their lifetimes, which would smooth peaks and dips, are left out.", "A reflectance is a flat surface's at normal incidence, and the colour is that of its mirror reflection in daylight. They and ε are means over polarisations. The film is free-standing and has that mean ε, and the sunlight is AM1.5G. The sphere is far smaller than the wavelength, and a value for a range is a mean over photon energy.", "The lowest plasmon is taken as the first energy at which ε₁ rises through zero with an ε₂ under 2, or under 5 if that zero is sharp. The strongest peak of energy loss can lie far higher. Over 8 eV ε₁ often grazes zero, so the plasmon can be many eV wide, and another zero could have counted. Its energy hasn't been tested against measurement."], "structure": {"cell": {"a": 12.794, "b": 4.641, "c": 5.85, "beta": 100.31}, "sites": [["Ba", "4i", 0.1238, 0, 0.33], ["Rh", "4i", 0.2066, 0, 0.8881], ["In", "4i", 0.4017, 0, 0.1584]], "relaxed_in": "r²SCAN", "starting_structure": "a calculated one from the Alexandria database"}, "values": {"unscreened_plasma_energy_of_free_electrons_eV": 3.13, "least_unscreened_plasma_energy_over_polarisations_eV": 2.06, "polarisation_of_plasmon_and_onset": "in the direction in which the crystal conducts best", "lowest_plasmon_eV": 9.63, "interband_onset_eV": null, "reflectance_percent": {"450 nm": 47, "550 nm": 51, "633 nm": 56, "650 nm": 55}, "permittivity_at_633_nm": {"ε1": -2.9, "ε2": 15}, "interband_ε2": {"0.5 eV": 45, "0.75 eV": 35, "1 eV": 22, "1.25 eV": 20, "1.5 eV": 18, "2 eV": 14, "3 eV": 9.0, "5 eV": 4.0}, "plasmonic_quality_−ε1/ε2_at_633_nm": 0.19, "colour_CIELAB": {"L*": 77, "a*": 3, "b*": 4, "C*": 5}, "sunlight_absorbed_by_an_opaque_piece_percent": 45, "daylight_through_a_10_nm_film_percent": 36, "width_of_hyperbolic_range_eV": 0.0, "absorption_of_a_small_sphere_in_water_um2_per_um3": {"400 to 700 nm": 23, "700 to 1350 nm": 5.8}, "mean_interband_ε2_from_800_to_2500_nm": 26}, "ground_state": {"method": "r²SCAN", "program": "dft", "energy_above_hull_meV_per_atom": 0, "magnetic_order": "none"}, "notes_on_the_results": {"notes": ["The free electrons' plasma energy is 3.13 eV (4.0 along b, 3.1 perpendicular to the bc plane and 2.1 along c). The plasmon is given for light polarised in the direction in which the crystal conducts best. That polarisation's ε₁ first rises through zero at 4.91 eV, but with an ε₂ of 2.8 that is too damped to count as a plasmon. With such a loss a zero counts only if its width is under a fifth of its energy, and this one's width is 1.72 eV. The lowest zero that is sharp, or has little loss, is the plasmon at 9.63 eV.", "For light polarised in the direction in which the crystal conducts best, the ε₂ of the transitions between bands is already over 1 at 0.3 eV, the lowest energy that is looked at, so no onset is given. A clear window, in which it stays under 1 just above the plasmon, is looked for only where the plasmon lies under 5 eV.", "At 633 nm, by axis, ε is −8.9 + 11i along b, −5.0 + 18i at 24° from a and 5.2 + 15i at 14° from c. Depending on the polarisation, the reflectance runs from 45 to 65%, a contrast of 20 points.", "The absorption of a small sphere of it in water has no strong, clear peak between 0.5 and 5 eV, but rises to 80 μm² per μm³ by 5 eV. The sphere's plasmon needs ε₁ near −3.5 and a small ε₂.", "From 0.48 eV to 3.33 eV, ε₁ is negative for one polarisation and positive for another, and that is the widest of several such stretches. But to count as hyperbolic it has to be larger in size than ε₂ in both, and no such range is 0.05 eV wide. Within that stretch it comes nearest at 1.12 eV, where ε is −22 + 25i along b and 12 + 15i nearly perpendicular to the ab plane."]}, "run_times": {"this_property": ["r²SCAN single point with independent-particle optics (6 atoms, 360 k-points, 180-point k-mesh for the optics, 108 bands, k·p interpolation between the k-points): 1.7 min on 4 vCPUs (AMD EPYC)."]}}